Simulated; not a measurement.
{"formula": "LaRh2SnSb", "space_group": "P4/nmm", "property": "magnetic ground state among collinear orders", "method": {"name": "r²SCAN", "program": "dft", "known_error": "On metals with no moment on V to Ni or in an f shell in our tests, it told rightly whether a magnet has a net moment or is an antiferromagnet in 4 of 7, gave moments to 7 of 18 that have no magnetic order, and made weak magnets' moments several times too large. Its competing phases and elements may have used any of our builds. Put on one zero, their energies agreed within 0.13 meV per atom in nine of ten, but about one magnetic run in fifty ended in another state."}, "notes": ["The moments are spins alone, and a site's is that within a sphere whose radius is about 0.4 of its atom's shortest bond.", "A label such as Rh1 counts that element's sites, in the structure's order.", "The values with spin–orbit coupling rest on a further run, with no atom moved and the spins started along c. All the others leave it out.", "The magnetic orders were compared without spin–orbit coupling, which is strong on Rh, and can change which is lowest."], "caution": "Some of these results are doubtful; see the notes after them.", "values": {"magnetic_order": "antiferromagnetic", "kind_of_order_is_decided_in_this_method": false, "net_moment_μB_per_formula_unit": 0.0, "site_moments_μB": {"Rh1": [0.32, -0.32]}, "with_spin_orbit": {"sizes_of_spin_moments_μB": {"Rh": {"from": 0.0, "to": 0.28}}}, "without_it_on_the_same_k_points": {"sizes_of_spin_moments_μB": {"Rh": {"from": 0.0, "to": 0.29}}}, "list_of_orders": [{"order": "the ground state's order (spins opposed in all of the Rh1–Rh1 pairs at 10.82 Å)", "energy_meV_per_magnetic_atom": -0.8}, {"order": "parallel spins", "energy_meV_per_magnetic_atom": 0}, {"order": "no moments", "energy_meV_per_magnetic_atom": 8.1}]}, "structure": {"origin_choice": 2, "cell": {"a": 4.477, "c": 10.82}, "sites": [["La", "2c", 0.25, 0.25, 0.2501], ["Rh", "2a", 0.75, 0.25, 0], ["Rh", "2c", 0.25, 0.25, 0.6328], ["Sn", "2b", 0.75, 0.25, 0.5], ["Sb", "2c", 0.25, 0.25, 0.8699]], "relaxed_in": "r²SCAN", "starting_structure": "a calculated one from the Open Quantum Materials Database"}, "ground_state": {"method": "r²SCAN", "program": "dft", "energy_above_hull_meV_per_atom": 0}, "notes_on_the_results": {"notes": ["By their coarse meshes of k-points, the list's energies can be several meV off.", "The magnetic order is undecided, since the lowest states are too close to rank with confidence. One of them has a net moment of 0.3 μB per formula unit, and the values are for another. Spins are parallel out to 10.01 Å, and opposed in all of the Rh1–Rh1 pairs at 10.82 Å and in all at 11.27 Å. The spins form alternating (001) layers, 10.8 Å apart. DFT often gives a metal weak moments that the real one lacks, so this one's may not be real.", "This is the lowest state found from ten collinear starts. The list's distances and energies, per magnetic atom, are from rougher runs with fewer k-points, on the structure relaxed from parallel spins. With the full k-points, and relaxed only where that promised a gain, this state lies 1.1 meV per magnetic atom below parallel spins. Relaxing this order promised next to no gain, so its structure is the one to which the parallel start relaxed. The atoms that count as magnetic here are half of the Rh."]}}